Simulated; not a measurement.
{"formula": "Tl2CeU2Se6", "space_group": "C2/m", "property": "Bader charges", "method": {"name": "r²SCAN+rVV10, with Bader's analysis of the density", "program": "our DFT code", "known_error": "In our tests on over 100 crystals, our DFT code's and VASP's mean charges of an element differed by 0.01 e in the median, and by about 0.3 e at most, in perchlorates, where our DFT code's match a calculation with all the electrons."}, "notes": ["A Bader charge is not an oxidation state: in a salt it's usually smaller, and in an alloy it also counts how the atoms share the space.", "Our own script averages the atoms' charges, and gives any maximum of the density on a bond between two like atoms of a non-metal or metalloid to those atoms.", "Electrons between the atoms, as in an electride, count as an atom's unless the density has a maximum there.", "The values leave out spin–orbit coupling.", "The remaining notes are on the crystal's structure and ground state.", "r²SCAN leaves the 4f electron of trivalent Ce at the Fermi level, which can make an insulator a metal. A partly filled 4f shell has several states in r²SCAN, and a calculation can end in one that is up to 0.1 eV per atom above the lowest.", "A partly filled 5f shell has several states in r²SCAN, and a calculation can end in one that is up to 0.1 eV per atom above the lowest, with another gap and another ranking of the magnetic orders.", "The ground state's moments on uranium are the spins alone, without the orbital moments that spin–orbit coupling brings. The real moments on uranium, and their order, may be quite different, or they may vanish.", "r²SCAN puts the filled 5f levels of uranium too high and the empty ones too low, which can close a gap, and then makes its magnetic order unreliable.", "r²SCAN+rVV10 can give a metal moments that are too large, or that the real one lacks, and can choose the wrong order."], "caution": "The crystal's structure or ground state is in some doubt; see the notes after the results.", "structure": {"cell": {"a": 7.404, "b": 12.736, "c": 7.974, "beta": 107.64}, "sites": [["Tl", "4g", 0, 0.1646, 0], ["Ce", "2c", 0, 0, 0.5], ["U", "4h", 0, 0.3338, 0.5], ["Se", "4i", 0.2753, 0, 0.2939], ["Se", "8j", 0.2367, 0.1726, 0.7083]], "relaxed_in": "r²SCAN+rVV10", "starting_structure": "a calculated one from the Alexandria database"}, "values": {"mean_charges_e": {"Tl": 0.58, "Ce": 1.79, "U": 1.91, "Se": -1.13}, "mean_basin_volumes_Å3": {"Tl": 32.7, "Ce": 21.5, "U": 21.8, "Se": 36.5}}, "ground_state": {"method": "r²SCAN+rVV10", "program": "our DFT code", "energy_above_hull_meV_per_atom": 40, "magnetic_order": "ferromagnetic", "kind_of_order_is_decided_in_this_method": false}, "notes_on_the_results": {"notes": ["The basins leave out 2% of the cell, where the density is under 0.001 electrons per bohr³.", "The remaining notes are on the crystal's structure and ground state.", "The magnetic order is undecided, since an order that lay near or below parallel spins in rougher runs has no final run on this structure.", "The ground state's bands, in r²SCAN+rVV10, touch or overlap only slightly, and that functional can close a real gap."]}, "run_times": {"this_property": ["Our DFT code, r²SCAN+rVV10 single point with Bader charges, with its SCF unconverged (22 atoms, 140 k-points, spin-polarised): 32 min on 16 vCPUs (Intel Xeon).", "Our DFT code, r²SCAN+rVV10 single point with Bader charges (22 atoms, 140 k-points, spin-polarised): 2.0 h on 32 vCPUs (Intel Xeon).", "Together these used 71 vCPU-hours."]}}